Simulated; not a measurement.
{"formula": "Mn2CuSnGe", "space_group": "Pmma", "property": "Bader charges", "method": {"name": "r²SCAN, with Bader's analysis of the density", "program": "our DFT code", "known_error": "In our tests on over 100 crystals, our DFT code's and VASP's mean charges of an element differed by 0.01 e in the median, and by about 0.3 e at most, in perchlorates, where our DFT code's match a calculation with all the electrons."}, "notes": ["Sites are numbered by element in the order of the structure's list, and are given only where an element's atoms differ by 0.05 e or more.", "A Bader charge is not an oxidation state: in a salt it's usually smaller, and in an alloy it also counts how the atoms share the space.", "Our own script averages the atoms' charges, and gives any maximum of the density on a bond between two like atoms of a non-metal or metalloid to those atoms.", "Electrons between the atoms, as in an electride, count as an atom's unless the density has a maximum there.", "The values leave out spin–orbit coupling.", "The remaining notes are on the crystal's structure and ground state.", "r²SCAN puts grey tin, the reference for Sn, about 0.1 eV per atom too far below white tin, the metal (against the real difference in Mehl et al., arXiv:2010.07168). So a metal's formation energy can be about 0.1 eV too high for each Sn atom, as our fit to measured intermetallics also finds, with a wide scatter. That changes its energy above the hull only where elemental Sn is a competing phase.", "r²SCAN can give a metal moments that are too large, or that the real one lacks, and can choose the wrong order.", "r²SCAN's large moments on Mn made several metals' volumes over 5% too large in our tests."], "values": {"mean_charges_e": {"Mn": 0.41, "Cu": -0.13, "Sn": -0.16, "Ge": -0.53}, "charges_of_unlike_sites_e": {"Mn1": 0.31, "Mn2": 0.51}, "mean_basin_volumes_Å3": {"Mn": 12.1, "Cu": 14.3, "Sn": 22.2, "Ge": 19.5}}, "structure": {"cell": {"a": 5.159, "b": 4.367, "c": 7.129}, "sites": [["Mn", "2a", 0, 0, 0], ["Mn", "2e", 0.25, 0, 0.3662], ["Cu", "2d", 0, 0.5, 0.5], ["Sn", "2f", 0.25, 0.5, 0.1374], ["Ge", "2e", 0.25, 0, 0.7013]], "relaxed_in": "r²SCAN", "starting_structure": "a calculated one, made by putting other elements into a structure from the Materials Project or the Crystallography Open Database and relaxing it with the learned potential PET-OMat"}, "ground_state": {"method": "r²SCAN", "program": "our DFT code", "energy_above_hull_meV_per_atom": 75, "magnetic_order": "antiferromagnetic"}, "run_times": {"this_property": ["Our DFT code, r²SCAN single point with Bader charges (20 atoms, 288 k-points, spin-polarised): 1.8 min on 16 vCPUs (AMD EPYC)."]}}